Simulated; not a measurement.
{"formula": "Rh2SnSb", "space_group": "Pmn2_1", "property": "orbital make-up of the electronic states", "method": {"name": "r²SCAN, with Löwdin's projections of the states", "program": "our DFT code", "known_error": "In our tests on 61 crystals, our DFT code and VASP agreed within 0.05 eV on a centre and 1 point on a share nine times in ten, but another choice of orbitals often changes a share by 10 to 60% of itself, and typically moves a centre by 0.1 eV, or by 0.3 for an early metal's d and 0.7 for a metal's p."}, "notes": ["Our DFT code projects the states on free atoms' orbitals, made orthogonal by Löwdin's method, and our own script averages over energy, so counts and shares are approximate.", "A shell's centre is the mean energy of the middle 80% of its filled states, over all its element's atoms, and its marks are the means around their 10% and 90% points. Its count includes its share of the bonds, so a formally empty shell has one too.", "Energies are from the Fermi level, and states are counted down to −12 eV, or −17 for Sn 5s, Sn 5p, Sb 5s and Sb 5p. A shell may have gaps between its marks, so its centre is a mean and needn't be a level. Weight in a distant band can pull a mark far out, and the centre too.", "Densities of states are of both spins, and are converged to about 5%, except beside narrow peaks and in dips. Those at the Fermi level are averaged over about 0.1 eV, so beside a steep edge they take in its tail.", "The rest of the states lies in shells that aren't named, such as most elements' outer s, or in no orbital, as between the atoms. Most metals' empty p shells aren't projected on, so their neighbours' counts and shares take in part of that weight.", "These states are calculated without spin–orbit coupling, which would split Sb 5p and Sn 5p."], "values": {"filled_shells": {"Rh 4d": {"electrons_per_atom": 8.5, "centre_eV": -2.64, "lower_mark_eV": -4.8, "upper_mark_eV": -1.1}, "Sn 5s": {"electrons_per_atom": 1.4, "centre_eV": -7.71, "lower_mark_eV": -9.4, "upper_mark_eV": -3.4}, "Sn 5p": {"electrons_per_atom": 2.5, "centre_eV": -3.4, "lower_mark_eV": -7.0, "upper_mark_eV": -0.8}, "Sb 5s": {"electrons_per_atom": 1.5, "centre_eV": -10.13, "lower_mark_eV": -11.5, "upper_mark_eV": -5.0}, "Sb 5p": {"electrons_per_atom": 3.1, "centre_eV": -4.06, "lower_mark_eV": -6.5, "upper_mark_eV": -1.1}}, "states_at_the_fermi_level_per_eV_per_atom": 0.17, "mean_states_per_eV_per_atom_in_ranges_from_the_fermi_level": {"−1.5 to 0 eV": 0.69, "−0.3 to 0 eV": 0.23, "0 to 0.3 eV": 0.16, "0 to 1.5 eV": 0.36}, "shares_at_the_fermi_level_percent": {"Rh 4d": 52, "Sb 5p": 20, "Sn 5p": 17, "Sb 5s": 3, "Sn 5s": 3, "the rest": 5}, "states_at_the_fermi_level_per_eV_per_atom_of_its_element": {"Rh 4d": 0.17, "Sn 5s": 0.02, "Sn 5p": 0.11, "Sb 5s": 0.022, "Sb 5p": 0.14}}, "structure": {"cell": {"a": 3.87, "b": 5.843, "c": 6.557}, "sites": [["Rh", "2a", 0, 0.2393, 0], ["Rh", "2a", 0, 0.7489, 0.0924], ["Sn", "2a", 0, 0.5482, 0.7079], ["Sb", "2a", 0, 0.0556, 0.38]], "relaxed_in": "r²SCAN", "starting_structure": "a calculated one from the Open Quantum Materials Database"}, "ground_state": {"method": "r²SCAN", "program": "our DFT code", "energy_above_hull_meV_per_atom": 0, "magnetic_order": "none"}, "notes_on_the_results": {"notes": ["Within 1.5 eV of the Fermi level the density of states, per eV and atom and averaged over about 0.1 eV, is highest (1.60) at the lower end of that range. Within 1.5 eV of the Fermi level it is lowest (0.16) at +0.15 eV."]}, "run_times": {"this_property": ["Our DFT code, r²SCAN single point with density of states (8 atoms, 324 k-points, 1,870-point k-mesh for the density of states): 39 s on 16 vCPUs (AMD EPYC)."]}}